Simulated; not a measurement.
{"formula": "ZrSiO4", "space_group": "I4_1/amd", "property": "core-level shift in X-ray photoemission", "of": {"line": "Si 2p", "reference": "silicon, in space group 227"}, "method": {"name": "r²SCAN without spin–orbit coupling, with a core electron taken out of one atom in a supercell of 48 atoms, and the valence electrons relaxed (ΔSCF). Our own script subtracts the reference crystal's result", "program": "VASP 6.6.1, with our DFT code and pydefect 0.10.1 for a charged supercell's images", "known_error": "In our tests on 16 lines of oxides with a gap, 11 shifts were 0.4 to 1.5 eV above the measured ones, by 1.1 on average, and the others, which were Ti's and those of the narrow-gap Bi₂O₂Se, were up to 0.8 below them."}, "notes": ["The hole leaves the supercell charged. The screening part includes a correction of +0.66 eV for its periodic images, with the electrons' permittivity of 3.8 to 4.0 that our DFT code gives in r²SCAN.", "Where Si is bonded to oxygen or fluorine, as here, its line is less sure than usual. In our tests on oxides, a second code's shifts differed from VASP's by 0.3 to 0.5 eV.", "Counted from the valence band's top, as the known error's measurements of such crystals are too, a shift tells as much of that top as of the atom's charge. Counted from the Fermi level, as most spectra are, the line would lie higher by up to that top's real distance from the conduction band. The top is r²SCAN's, whose error differs between kinds of state, so a small shift between two crystals with unlike tops may be the functional's.", "The reference is counted from its valence band's top, so the shift is higher than it would be from its Fermi level, by up to its gap. The reference's hole is corrected for its periodic images, and that is subtracted with it.", "A positive shift is a higher binding energy than the reference's. The initial-state part is from the level's depth in the ground state, and the screening part is positive where the hole is screened less well than in the reference. Satellites, vibrations and surfaces are left out.", "The level's depth is from the crystal's own cell, and the screening part from two runs of the supercell with the same settings, with the hole and without. There the hole's atom is a species of its own, and the others may have softer PAW files.", "The reference was calculated at its measured structure.", "The remaining notes are on the crystal's structure and ground state.", "The gap in r²SCAN is typically 20 to 30% too narrow, by our tests."], "values": {"binding_energy_from_the_valence_band_top_eV": 99.11, "binding_energy_shift_eV": 0.32, "initial_state_part_eV": -1.64, "screening_part_eV": 1.96, "counted_from": "the valence band's top", "reference_counted_from": "the valence band's top"}, "structure": {"origin_choice": 2, "cell": {"a": 6.624, "c": 5.989}, "sites": [["Zr", "4a", 0, 0.75, 0.125], ["Si", "4b", 0, 0.25, 0.375], ["O", "16h", 0, 0.066, 0.1959]], "relaxed_in": "r²SCAN", "starting_structure": "a measured one from the Crystallography Open Database"}, "ground_state": {"method": "r²SCAN", "program": "our DFT code", "energy_above_hull_meV_per_atom": 0, "magnetic_order": "none"}, "run_times": {"this_property": ["Our DFT code, r²SCAN DFPT permittivity and Born charges with their ground state, 2 runs: 3 s (2 atoms, 9×9×9 k-mesh, 9×9×9 k-mesh for the density and further k-points of its own for the field's response) and 8 s (12 atoms, 4×4×4 k-mesh, 4×4×4 k-mesh for the density and further k-points of its own for the field's response) on 4 vCPUs (AMD EPYC).", "pydefect, image-charge correction, 2 runs: 2 s each on 4 vCPUs.", "Its runs, timed or not, include those on its reference."]}}